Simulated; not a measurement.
{"formula": "TiNI", "space_group": "Pmmn", "property": "Seebeck coefficient against doping and temperature", "of": {"carriers": "electrons"}, "method": {"name": "Boltzmann equation at a constant relaxation time, on r²SCAN's bands with spin–orbit coupling and without rVV10", "program": "The DFT code and BoltzTraP2 26.3.1", "known_error": "In our tests on six undoped semimetals at 300 K, it had the wrong sign in four, and missed the measured coefficients by 9 to 177 μV/K. In later tests with the DFT code on ScAs and WSi₂, whose bands overlap by over 1 eV, it had the right signs, and missed their small coefficients by up to 7 μV/K. In our tests on 18 doped crystals with gaps under 1 eV in r²SCAN, it missed 76 measured coefficients by 24 μV/K in the median, and nine in ten by under 100. Our checks add no k-points between the lines that a note describes, so a value can occasionally be off by several times what they show, above all where many bands cross near an edge, as in a supercell."}, "notes": ["Each mass is that of one parabolic band with as many electrons and the same conductivity or Seebeck coefficient. Those are of the electrons alone, and count the undoped crystal's own among them.", "While one sign of carrier conducts, the coefficient depends on how the relaxation time changes with energy, and not on its length. The second set of values has scattering in proportion to the density of states, which in doped crystals missed measurements by more, nearly always falling short, and sometimes had the wrong sign.", "Doping only moves the Fermi level in the static crystal's bands, which is crude at 10²¹ per cm³. Phonon drag and polarons are left out, and whether the crystal can be so doped or so heated isn't calculated."], "caution": "Some of these results are doubtful; see the notes after them.", "structure": {"origin_choice": 2, "cell": {"a": 3.521, "b": 3.928, "c": 9.026}, "sites": [["Ti", "2a", 0.25, 0.25, 0.0777], ["N", "2b", 0.25, 0.75, 0.0342], ["I", "2b", 0.25, 0.75, 0.6796]], "relaxed_in": "r²SCAN+rVV10", "starting_structure": "a measured one from the Crystallography Open Database"}, "values": {"net_doping_per_cm3": [1e+18, 1e+19, 1e+20, 1e+21], "seebeck_coefficient_microvolt_per_K": {"300 K": [-47, -126, -59, null], "600 K": [-13, -48, -98, null], "900 K": [22, 5, -87, null]}, "seebeck_coefficient_with_scattering_by_density_of_states_microvolt_per_K": {"300 K": [25, -23, -39, null], "600 K": [-7, -20, -60, null], "900 K": [-31, -36, -60, null]}, "seebeck_coefficient_by_axis_microvolt_per_K": {"a": {"300 K": [-28, -129, -66, null], "600 K": [37, -7, -103, null], "900 K": [87, 67, -70, null]}, "b": {"300 K": [-75, -130, -53, null], "600 K": [-93, -109, -95, null], "900 K": [-99, -104, -111, null]}, "c": {"300 K": [212, 212, -35, null], "600 K": [223, 233, 131, null], "900 K": [233, 238, 252, null]}}, "conductivity_over_relaxation_time_1e18_per_ohm_m_s": {"300 K": [1.1, 1.5, 7.6, null], "600 K": [2.9, 3.0, 7.2, null], "900 K": [5.5, 5.5, 7.7, null]}, "conductivity_over_relaxation_time_by_axis_1e18_per_ohm_m_s": {"a": {"300 K": [1.4, 1.9, 11, null], "600 K": [4.6, 4.7, 11, null], "900 K": [9.8, 9.7, 12, null]}, "b": {"300 K": [1.8, 2.5, 12, null], "600 K": [3.8, 4.2, 11, null], "900 K": [6.1, 6.4, 11, null]}, "c": {"300 K": [0.098, 0.053, 0.049, null], "600 K": [0.3, 0.24, 0.071, null], "900 K": [0.47, 0.43, 0.18, null]}}, "undoped_seebeck_coefficient_microvolt_per_K": {"300 K": -32, "600 K": -9, "900 K": 24}, "undoped_seebeck_coefficient_with_scattering_by_density_of_states_microvolt_per_K": {"300 K": 29, "600 K": -6, "900 K": -31}, "undoped_seebeck_coefficient_by_axis_microvolt_per_K": {"a": {"300 K": -11, "600 K": 42, "900 K": 89}, "b": {"300 K": -64, "600 K": -91, "900 K": -98}, "c": {"300 K": 208, "600 K": 222, "900 K": 232}}, "undoped_conductivity_over_relaxation_time_1e18_per_ohm_m_s": {"300 K": 1.1, "600 K": 2.9, "900 K": 5.5}, "undoped_conductivity_over_relaxation_time_by_axis_1e18_per_ohm_m_s": {"a": {"300 K": 1.4, "600 K": 4.6, "900 K": 9.8}, "b": {"300 K": 1.7, "600 K": 3.7, "900 K": 6.1}, "c": {"300 K": 0.11, "600 K": 0.3, "900 K": 0.47}}, "undoped_carriers_of_each_sign_per_cm3": {"300 K": 5e+18, "600 K": 1.8e+19, "900 K": 4.3e+19}, "fermi_level_above_the_conduction_band_bottom_eV": {"300 K": [-0.03, 0.0, 0.11, null], "600 K": [-0.03, -0.02, 0.1, null], "900 K": [-0.02, -0.01, 0.08, null]}, "conductivity_mass_in_electron_masses": {"300 K": [0.27, 0.28, 0.37, null], "600 K": [0.34, 0.35, 0.41, null], "900 K": [0.41, 0.41, 0.45, null]}, "seebeck_mass_in_electron_masses": {"300 K": [0.55, 0.53, 0.44, null], "600 K": [0.47, 0.47, 0.44, null], "900 K": [0.44, 0.44, 0.43, null]}, "highest_power_factor_over_relaxation_time_1e10_W_per_m_K2_s": {"300 K": 4.3, "600 K": 7.0, "900 K": 8.5}, "doping_at_that_power_factor_per_cm3": {"300 K": 3e+19, "600 K": 1e+20, "900 K": 2e+20}, "seebeck_coefficient_at_that_power_factor_microvolt_per_K": {"300 K": -116, "600 K": -98, "900 K": -84}, "with_a_coefficient_of_at_least_100_microvolt_per_K": {"highest_power_factor_over_relaxation_time_1e10_W_per_m_K2_s": {"600 K": 7.0}, "doping_at_that_power_factor_per_cm3": {"600 K": 9e+19}, "seebeck_coefficient_at_that_power_factor_microvolt_per_K": {"600 K": -101}}, "gap_of_these_bands_eV": 0.01}, "ground_state": {"method": "r²SCAN+rVV10", "program": "dft", "energy_above_hull_meV_per_atom": 0, "magnetic_order": "none"}, "notes_on_the_results": {"notes": ["The undoped crystal's own electrons and holes change the coefficient by 10 μV/K or more up to 10¹⁹ per cm³ at 300 K, up to 10²⁰ at 600 K and up to 10²⁰ at 900 K, and the second set's often at heavier doping and lower temperature too. Those values, of which some even have their sign reversed, hang on the gap, and on giving electrons and holes the same relaxation time. r²SCAN usually makes a gap too narrow. HSE06 gives these bands a gap of 0.47 eV.", "The bands have next to no gap or overlap, against a gap of 0.07 eV without spin–orbit coupling. A narrow gap or an overlap can change much with the method, and these results with it.", "Within 0.3 eV of their bottom, the conduction bands have minima at the zone-boundary point k = (0, 0, 0.5) (one valley). Here k is in the reciprocal axes of the conventional cell. Valleys with a barrier of under 15 meV between them count as one. Where two bands cross, the interpolation can make the crossing look like a valley.", "The sums count the calculated bands' states within 1.2 eV of the band edges, with BoltzTraP2's limit on the Fermi function's argument (fd._FD_XMAX) set to 60. For the second set, our script finds the mean squared velocity at each energy in bins of 0.005 meV, on up to eight randomly shifted k-meshes.", "BoltzTraP2 interpolated the bands from 470 k-points that symmetry leaves distinct, and misses further points near the edges by about 1 meV. The crystal's lattice planes lie up to 9.0 Å apart, so each k-point near a band edge was put on a line of 12 across the zone, at right angles to those planes. As a check, the sums were repeated with lines of half as many, and with a Fourier series that is smoother from one line to the next, and on a coarser mesh of the interpolated bands, each time with other random shifts. That changes the given tables of Seebeck coefficients and conductivities by 2% or less, with a coefficient's size taken as at least 86 μV/K and at most 500.", "The undoped values hang on the gap, and the coefficient above all on the assumption that electrons and holes have the same relaxation time. At 300 and 900 K the two sets disagree even in its sign, so the bands alone don't settle it.", "A null Seebeck coefficient at one doping is where the Fermi level would lie over 0.5 eV beyond the gap, which wasn't calculated.", "The values without an axis are for grains of all orientations side by side. It can conduct under 5% as well along c as it does at best, so the coefficient there is of little use, and a few carriers of the other sign can set it.", "The highest power factor is sought among the dopings of 10¹⁷ to 10²¹ per cm³ that give the coefficient the carriers' own sign, and leave the Fermi level within 0.5 eV of the gap. At 600 and 900 K its coefficient is under 100 μV/K in size, so the carriers' own conduction of heat would leave a poor thermoelectric.", "The remaining notes are on the crystal's structure and ground state.", "In r²SCAN+rVV10, a gap as narrow as this crystal's is often half the real one, or less."]}, "run_times": {"this_property": ["r²SCAN single point, 2 runs (6 atoms): 8 s (80 k-points) and 13 s (720 k-points) on 4 vCPUs (AMD EPYC).", "r²SCAN single point with band energies (6 atoms, 336 k-points, bands at 303 k-points): 7 s on 16 vCPUs (AMD EPYC).", "r²SCAN single point with band energies, 2 runs (6 atoms, 336 k-points): 9 s (bands at 4 k-points) and 14 s (bands at 15 k-points) on 4 vCPUs (AMD EPYC).", "r²SCAN+SOC single point with band energies, 4 runs (6 atoms, 432 k-points): from 12 s (bands at 32 k-points) to 22 s (bands at 103 k-points) on 16 vCPUs (AMD EPYC), summing to 67 s.", "r²SCAN+SOC single point with band energies (6 atoms, 432 k-points, bands at 210 k-points): 2.0 min on 4 vCPUs (Intel Xeon).", "BoltzTraP2, band interpolation and Boltzmann transport, 4 runs (6 atoms, 5 bands): from 15 s to 48 s (both of those: 470 irreducible k-points) on 4 vCPUs (AMD EPYC), summing to 1.9 min.", "BoltzTraP2, band interpolation and search for valleys (6 atoms, 5 bands, 266 irreducible k-points): 12 s on 4 vCPUs (AMD EPYC).", "Together these used 39 vCPU-minutes."]}}